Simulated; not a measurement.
{"material": "amorphous SiO₂/largely crystalline HfO₂ with an oxide layer of 75% Ga and 25% Be", "family": "dipole layers between amorphous silica and largely crystalline hafnia", "design": {"dopant": "Be", "codopant": "Ga", "share": 75}, "added_cations_1e14_per_cm2": {"Be": 1.81, "Ga": 5.44}, "method": "Learned potentials made this structure. NEP89 quenched the two films, and PET-MAD relaxed them, and then, with every mass set to 25 u, melted the middle of the stack at 5000 K, held it at 3200 K for 4.5 ps, cooled it to 1400 K in 9 ps and then to 100 K, and relaxed it. r²SCAN at 500 eV (PAW, Γ point, dipole correction) then relaxed it for up to 12 steps, towards 0.12 eV/Å. Atoms tagged 0 stayed where the potentials put them, and those tagged 2 moved as one body. The undoped stacks' and crystalline oxides' values were calculated beforehand in the DFT code, with the same PAW files. A threshold shift is the vacuum step of a blank, which is the same stack with a layer of HfO₂, less this stack's.", "check_against_measurements": "This method missed its check: for six elements, differences between mean shifts were 0.32 V off, where 0.25 was allowed and predicting no change gives 0.44. That supports a large change's direction, and not its size. The other quantities are unchecked. No measured shift was compared for Be. No measured shift was compared for Ga.", "limits": "There is no silicon channel, gate metal or fixed charge, and the layer was put at the interface by hand. The potentials have no explicit long-range electrostatics. PET-MAD's energies favour large dipoles more than r²SCAN's do, so it probably exaggerates differences between layers. The slab's free faces can set its gap. The melt's height is fixed by an assumed volume for each oxide, which the added thickness mostly repeats.", "note": "This is one small glass. Its step scatters from glass to glass by 0.6 to 1.2 V, depending on the layer, so only the mean of many is a prediction. A state's shares are as the DFT code divides it among the atoms, and another division would give other shares.", "zero_of_the_shifts": "The blank only adds HfO₂ to HfO₂, which should shift nothing, yet its vacuum step lies 0.26 ± 0.05 V from that of the stack with no layer, for an unknown cause. So the zero of these shifts is unsure by about that much, and those from the blank were mostly more negative than the measured ones.", "threshold_shift_of_all_cells_V": {"mean": 0.163, "standard_error": 0.08, "cells": 128, "mean_from_the_stack_with_no_layer": 0.428}, "r2SCAN": {"vacuum_step_hafnia_less_silica_eV": -2.249, "slab_gap_eV": 3.926, "highest_filled_state_shares": {"O": 0.95, "Si": 0.02, "Hf": 0.0, "Be": 0.01, "Ga": 0.01}, "lowest_empty_state_shares": {"O": 0.41, "Si": 0.0, "Hf": 0.57, "Be": 0.0, "Ga": 0.01}, "threshold_shift_V": -0.137, "largest_force_left_eV_per_angstrom": 0.074, "dopants": {"Be": {"effective_coordination_number": 2.93, "oxygen_bond_angstrom": 1.522, "share_of_its_oxygens_on_Si": 0.6, "share_of_its_oxygens_on_Hf": 0.2}, "Ga": {"effective_coordination_number": 4.17, "oxygen_bond_angstrom": 1.878, "share_of_its_oxygens_on_Si": 0.35, "share_of_its_oxygens_on_Hf": 0.7}}, "Si_O_Si_bridges": 43, "oxygens_on_one_Si": 10, "O_O_bonds": 0}, "structure_from_the_learned_potentials": {"cell_angstrom": [10.5, 10.5, 28.0], "elements": "O Si Si Si O O O Si O O O Si Si O Si O Si Si Si O Si O O Si O O O Si Si O O O O O Si O O Si O O Si O O O O Si O O Si O O O O Si O Si O O O Si Si O O Si O O O O O O O O Hf O O Hf O O O O Hf O O Hf Hf O Hf O O O Hf O Hf O O O O O Hf O Hf O O O Hf O O Hf O O Hf Hf O O Hf O O O O Hf Hf O O O O Hf O Hf O O Hf O O O Hf O O O Hf O Hf O O Hf Be O O Ga O O Ga Ga O Ga O O Be O Ga O O O Ga", "tags": "1110001111100100011011100101100111000101100000110010101100000111001000012121221112122112221111122121211122121111212222112211112222121122222211211111111111111111111", "positions_angstrom": [[4.012, 3.517, 12.472], [4.376, 4.506, 11.199], [6.375, 7.444, 9.102], [1.159, 3.825, 5.872], [6.919, 7.622, 5.888], [6.469, 1.469, 6.109], [10.246, 3.878, 9.698], [9.549, 2.593, 10.436], [10.123, 9.047, 15.543], [7.544, 0.217, 11.239], [2.285, 8.212, 12.211], [8.874, 3.632, 6.197], [10.361, 4.846, 8.373], [5.8, 1.448, 12.89], [3.841, 4.795, 5.676], [1.033, 4.197, 7.459], [7.846, 0.888, 6.786], [7.208, 1.058, 9.864], [4.646, 9.989, 9.827], [4.77, 3.497, 5.277], [7.089, 5.628, 11.596], [10.069, 1.122, 9.969], [10.45, 0.029, 17.67], [8.081, 8.376, 6.771], [1.217, 0.791, 8.109], [9.918, 2.648, 12.079], [1.856, 8.238, 7.289], [5.044, 8.933, 14.108], [0.495, 10.482, 9.286], [8.982, 2.022, 6.491], [10.392, 9.069, 8.741], [5.967, 4.513, 11.184], [5.446, 8.578, 9.811], [6.668, 6.386, 12.954], [2.26, 1.358, 7.006], [3.602, 4.779, 7.275], [3.718, 9.927, 8.499], [6.944, 0.273, 12.762], [2.317, 4.683, 5.083], [8.496, 4.879, 11.732], [5.077, 2.754, 13.499], [7.567, 8.204, 8.331], [1.594, 2.268, 5.857], [10.159, 4.002, 5.246], [4.715, 6.122, 5.354], [6.066, 3.047, 6.16], [3.734, 6.005, 11.409], [5.595, 0.822, 9.725], [0.318, 7.854, 7.765], [0.245, 6.421, 8.539], [1.445, 9.915, 10.423], [8.157, 9.908, 6.23], [1.664, 0.306, 12.845], [4.162, 3.597, 8.217], [7.933, 2.503, 10.166], [3.138, 6.908, 12.639], [7.372, 3.883, 5.636], [3.384, 2.216, 7.818], [7.768, 0.681, 8.372], [3.17, 9.232, 7.123], [5.41, 7.195, 6.364], [3.892, 3.92, 9.77], [7.053, 6.588, 10.268], [2.3, 9.791, 11.757], [5.585, 6.609, 7.879], [2.811, 0.039, 6.23], [3.815, 10.124, 11.227], [9.612, 7.793, 6.644], [8.996, 4.578, 7.52], [4.389, 8.449, 6.432], [5.712, 3.369, 7.732], [4.359, 7.544, 13.549], [4.226, 0.067, 22.488], [0.856, 5.144, 15.595], [5.699, 0.068, 21.103], [8.695, 0.022, 18.847], [2.934, 8.825, 22.86], [8.219, 7.066, 20.909], [8.106, 0.389, 13.859], [10.274, 1.496, 15.202], [2.687, 4.488, 14.979], [8.222, 3.567, 20.91], [1.816, 7.083, 17.303], [4.226, 3.568, 22.491], [6.811, 5.32, 21.394], [7.853, 10.272, 16.935], [0.579, 5.335, 17.609], [5.694, 7.069, 21.101], [0.127, 1.817, 22.911], [0.127, 8.819, 22.913], [3.319, 3.635, 18.795], [9.584, 5.206, 19.057], [8.481, 3.501, 18.795], [7.158, 1.674, 19.243], [1.855, 5.314, 19.258], [2.973, 0.069, 20.902], [5.374, 8.816, 22.916], [7.05, 9.058, 19.205], [9.478, 3.567, 22.491], [4.44, 5.481, 15.615], [1.56, 5.322, 21.389], [9.681, 1.878, 19.014], [4.367, 1.783, 19.215], [1.855, 1.835, 19.229], [1.564, 1.82, 21.388], [0.442, 7.071, 21.098], [6.718, 7.098, 17.584], [6.814, 1.818, 21.396], [7.041, 5.165, 19.196], [1.915, 8.954, 19.193], [6.186, 9.026, 17.333], [8.354, 6.915, 18.788], [5.698, 3.569, 21.104], [4.345, 8.795, 18.312], [1.563, 8.82, 21.386], [0.448, 0.069, 21.097], [0.125, 5.319, 22.913], [5.372, 5.319, 22.917], [2.479, 0.696, 16.965], [3.312, 0.121, 18.776], [9.476, 7.068, 22.49], [8.224, 0.062, 20.91], [4.31, 5.567, 18.579], [2.435, 5.84, 13.595], [7.097, 5.468, 15.627], [0.71, 1.845, 17.565], [2.971, 3.57, 20.907], [9.481, 0.066, 22.49], [8.185, 5.32, 22.864], [8.187, 1.82, 22.865], [0.307, 8.539, 17.288], [2.931, 5.324, 22.86], [4.728, 3.395, 17.374], [6.189, 3.743, 14.024], [6.812, 8.818, 21.394], [2.967, 7.078, 20.904], [0.446, 3.57, 21.098], [2.935, 1.821, 22.859], [4.223, 7.07, 22.489], [5.375, 1.818, 22.916], [3.121, 7.184, 18.812], [5.167, 0.476, 17.047], [8.185, 8.818, 22.867], [5.94, 5.072, 17.271], [9.059, 3.897, 12.684], [8.839, 3.906, 14.204], [7.172, 3.341, 17.276], [0.59, 1.639, 13.381], [2.073, 3.614, 17.187], [9.539, 8.626, 18.948], [9.054, 10.494, 15.362], [5.849, 2.005, 17.953], [9.698, 6.828, 17.221], [10.29, 3.597, 15.205], [3.97, 10.002, 14.579], [1.338, 3.14, 14.131], [7.426, 4.289, 14.687], [6.102, 9.41, 13.01], [3.845, 0.892, 15.713], [9.973, 3.517, 17.11], [3.998, 2.461, 14.755], [5.841, 8.253, 15.382], [5.808, 6.325, 14.557]]}, "structure_after_r2SCAN": {"cell_angstrom": [10.5, 10.5, 28.0], "elements": "O Si Si Si O O O Si O O O Si Si O Si O Si Si Si O Si O O Si O O O Si Si O O O O O Si O O Si O O Si O O O O Si O O Si O O O O Si O Si O O O Si Si O O Si O O O O O O O O Hf O O Hf O O O O Hf O O Hf Hf O Hf O O O Hf O Hf O O O O O Hf O Hf O O O Hf O O Hf O O Hf Hf O O Hf O O O O Hf Hf O O O O Hf O Hf O O Hf O O O Hf O O O Hf O Hf O O Hf Be O O Ga O O Ga Ga O Ga O O Be O Ga O O O Ga", "tags": "1110001111100100011011100101100111000101100000110010101100000111001000012121221112122112221111122121211122121111212222112211112222121122222211211111111111111111111", "positions_angstrom": [[4.138, 3.646, 12.502], [4.468, 4.538, 11.136], [6.377, 7.442, 9.081], [1.159, 3.825, 5.872], [6.919, 7.622, 5.888], [6.469, 1.469, 6.109], [10.279, 3.862, 9.676], [9.559, 2.583, 10.383], [10.327, 9.089, 15.317], [7.643, 0.196, 11.152], [2.331, 8.201, 12.101], [8.874, 3.632, 6.197], [10.361, 4.846, 8.373], [5.892, 1.457, 12.737], [3.841, 4.795, 5.676], [1.033, 4.197, 7.459], [7.846, 0.888, 6.786], [7.223, 1.072, 9.836], [4.671, 9.988, 9.805], [4.77, 3.497, 5.277], [7.182, 5.583, 11.479], [10.046, 1.106, 9.931], [10.657, 0.044, 17.456], [8.081, 8.376, 6.771], [1.217, 0.791, 8.109], [9.98, 2.632, 12.01], [1.856, 8.238, 7.289], [5.147, 8.924, 13.954], [0.493, 10.479, 9.271], [8.982, 2.022, 6.491], [10.392, 9.069, 8.741], [6.056, 4.461, 11.092], [5.463, 8.572, 9.812], [6.77, 6.365, 12.816], [2.26, 1.358, 7.006], [3.602, 4.779, 7.275], [3.718, 9.927, 8.499], [7.059, 0.294, 12.663], [2.317, 4.683, 5.083], [8.592, 4.854, 11.609], [5.247, 2.772, 13.406], [7.567, 8.204, 8.331], [1.594, 2.268, 5.857], [10.159, 4.002, 5.246], [4.715, 6.122, 5.354], [6.066, 3.047, 6.16], [3.87, 6.052, 11.257], [5.612, 0.827, 9.727], [0.318, 7.854, 7.765], [0.245, 6.421, 8.539], [1.468, 9.954, 10.4], [8.157, 9.908, 6.23], [1.73, 0.276, 12.83], [4.162, 3.597, 8.217], [7.939, 2.52, 10.144], [3.242, 6.933, 12.484], [7.372, 3.883, 5.636], [3.384, 2.216, 7.818], [7.768, 0.681, 8.372], [3.17, 9.232, 7.123], [5.41, 7.195, 6.364], [3.904, 3.877, 9.78], [7.101, 6.554, 10.183], [2.343, 9.79, 11.707], [5.585, 6.609, 7.879], [2.811, 0.039, 6.23], [3.858, 10.13, 11.21], [9.612, 7.793, 6.644], [8.996, 4.578, 7.52], [4.389, 8.449, 6.432], [5.712, 3.369, 7.732], [4.478, 7.56, 13.366], [4.465, 0.081, 22.252], [1.075, 5.161, 15.398], [5.938, 0.082, 20.867], [8.925, 0.038, 18.625], [3.173, 8.839, 22.624], [8.458, 7.08, 20.672], [8.22, 0.472, 13.75], [10.436, 1.529, 15.074], [2.89, 4.456, 14.731], [8.461, 3.581, 20.674], [2.046, 7.109, 17.071], [4.465, 3.582, 22.254], [7.049, 5.334, 21.158], [8.054, 10.278, 16.733], [0.8, 5.379, 17.39], [5.932, 7.083, 20.865], [0.366, 1.831, 22.675], [0.366, 8.833, 22.677], [3.53, 3.638, 18.559], [9.807, 5.241, 18.836], [8.711, 3.525, 18.553], [7.381, 1.693, 19.004], [2.084, 5.33, 19.027], [3.212, 0.082, 20.666], [5.613, 8.83, 22.68], [7.279, 9.075, 18.99], [9.717, 3.581, 22.255], [4.604, 5.472, 15.414], [1.799, 5.336, 21.153], [9.906, 1.902, 18.799], [4.599, 1.78, 18.983], [2.081, 1.848, 19.003], [1.802, 1.834, 21.151], [0.681, 7.085, 20.862], [6.929, 7.121, 17.396], [7.052, 1.832, 21.16], [7.27, 5.169, 18.964], [2.136, 8.964, 18.974], [6.387, 9.036, 17.138], [8.591, 6.947, 18.55], [5.937, 3.583, 20.868], [4.565, 8.816, 18.116], [1.802, 8.834, 21.15], [0.686, 0.083, 20.861], [0.364, 5.333, 22.677], [5.611, 5.333, 22.68], [2.656, 0.67, 16.766], [3.526, 0.138, 18.563], [9.715, 7.082, 22.254], [8.463, 0.076, 20.674], [4.524, 5.587, 18.356], [2.558, 5.852, 13.423], [7.274, 5.526, 15.455], [0.908, 1.858, 17.343], [3.21, 3.584, 20.67], [9.72, 0.08, 22.254], [8.424, 5.334, 22.628], [8.426, 1.834, 22.629], [0.535, 8.567, 17.038], [3.17, 5.338, 22.624], [4.956, 3.408, 17.181], [6.405, 3.682, 13.944], [7.051, 8.832, 21.158], [3.206, 7.091, 20.668], [0.685, 3.584, 20.862], [3.174, 1.835, 22.623], [4.462, 7.084, 22.253], [5.614, 1.832, 22.68], [3.344, 7.203, 18.576], [5.381, 0.478, 16.804], [8.424, 8.831, 22.63], [6.152, 5.085, 17.084], [9.188, 3.914, 12.577], [9.02, 3.976, 14.089], [7.4, 3.353, 17.029], [0.673, 1.647, 13.247], [2.292, 3.602, 16.959], [9.772, 8.644, 18.712], [9.233, 10.52, 15.188], [6.076, 2.007, 17.706], [9.919, 6.86, 16.981], [10.495, 3.65, 15.025], [4.045, 9.969, 14.405], [1.49, 3.144, 13.919], [7.61, 4.304, 14.586], [6.248, 9.424, 12.921], [4.009, 0.863, 15.522], [10.188, 3.559, 16.919], [4.162, 2.454, 14.635], [5.943, 8.24, 15.23], [5.951, 6.353, 14.409]]}, "run_times": ["melt and quench of 2 cells with the learned potential PET-MAD, 64 runs (163 atoms): 2,956 to 6,486 s each on 4 vCPUs (AMD EPYC).", "r²SCAN relaxation, 128 runs (163 atoms): 114 to 1,093 s each on 16 vCPUs (AMD EPYC, Intel Xeon).", "HSE06 single point, 4 runs (163 atoms): 380 to 1,127 s each on 16 vCPUs (AMD EPYC, Intel Xeon)."]}